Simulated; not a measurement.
{"formula": "Na2NiCoF6", "space_group": "P2_1/c", "property": "magnetic ground state among collinear orders", "method": {"name": "r²SCAN+U (U = 2.4 eV on Ni and 2.3 eV on Co)", "program": "dft", "known_error": "On oxides and halides with a U in our tests, it told rightly whether a magnet has a net moment or is an antiferromagnet in 158 of 184, missed measured ordered moments by 0.3 μB on average, and gave an order to 10 of 11 that really have none. Its competing phases and elements may have used any of our builds. Put on one zero, their energies agreed within 0.13 meV per atom in nine of ten, but about one magnetic run in fifty ended in another state."}, "notes": ["The moments are spins alone, and a site's is that within a sphere whose radius is about 0.4 of its atom's shortest bond.", "In our tests on five chlorides and bromides, the gap in r²SCAN with a U was up to 1.5 eV too narrow. We have tested no fluoride, whose gap may be several eV too narrow."], "caution": "Some of these results are doubtful; see the notes after them.", "structure": {"cell": {"a": 5.364, "b": 5.567, "c": 9.412, "beta": 125.06}, "sites": [["Na", "4e", 0.2653, 0.0608, 0.7472], ["Ni", "2a", 0, 0, 0], ["Co", "2d", 0.5, 0, 0.5], ["F", "4e", 0.1381, 0.0378, 0.2477], ["F", "4e", 0.2478, 0.7002, 0.0559], ["F", "4e", 0.3606, 0.1977, 0.0584]], "relaxed_in": "r²SCAN+U (U = 2.4 eV on Ni and 2.3 eV on Co)", "starting_structure": "a calculated one from the Alexandria database"}, "values": {"magnetic_order": "ferrimagnetic", "kind_of_order_is_decided_in_this_method": true, "net_moment_μB_per_formula_unit": 1.0, "magnetisation_T": 0.1, "site_moments_μB": {"Ni": -1.74, "Co": 2.63}, "list_of_orders": [{"order": "the ground state's order (spins opposed in all of the Co–Ni pairs at 3.86 Å, none of the Ni–Ni pairs at 5.36 Å and none at 5.45 Å)", "energy_meV_per_magnetic_atom": -31}, {"order": "spins opposed in 5/6 of the Co–Ni pairs at 3.86 Å, none of the Ni–Ni pairs at 5.36 Å and half at 5.45 Å", "energy_meV_per_magnetic_atom": -26}, {"order": "spins opposed in 2/3 of the Co–Ni pairs at 3.86 Å, none of the Ni–Ni pairs at 5.36 Å and all at 5.45 Å", "energy_meV_per_magnetic_atom": -22}, {"order": "parallel spins", "energy_meV_per_magnetic_atom": 0}]}, "ground_state": {"method": "r²SCAN+U", "program": "dft", "energy_above_hull_meV_per_atom": 3}, "notes_on_the_results": {"notes": ["By their coarse meshes of k-points, the list's energies can be several meV off.", "Spins are opposed in all of the Co–Ni pairs at 3.86 Å and in none of the Co–Co pairs at 5.36 Å. The pairs that F bridges at over 140° are Co–F–Ni at 3.86 Å (144 to 146°), all opposed.", "This is the lowest state found from 21 collinear starts. The list's distances and energies, per Ni or Co atom, are from rougher runs with fewer k-points, on the structure relaxed from parallel spins. With the full k-points, and relaxed only where that promised a gain, this state lies 31 meV per Ni or Co atom below parallel spins. Relaxing this order promised next to no gain, so its structure is the one to which the parallel start relaxed. The list leaves out further states, from −20 up.", "The electrons with a U may settle in several states, and this is the lowest that a search found in this cell."]}}